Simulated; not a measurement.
{"formula": "Nb6WIr", "space_group": "Amm2", "property": "electric field gradients and quadrupole couplings", "method": {"name": "r²SCAN", "program": "dft", "known_error": "These runs use's own PAW data, which differ from the ground state's."}, "notes": ["The gradients are for atoms at rest. Vzz is the tensor's principal value of largest size. A coupling is the size of eQVzz/h, for the isotope's tabulated quadrupole moment Q (Stone, IAEA, INDC(NDS)-0833, 2021). A site's number counts its element's sites in the structure's order.", "Spin–orbit coupling is left out, which can move the gradients at and beside W and Ir. In our tests it moved some heavy elements' by next to nothing, and Bi's in Bi₂Se₃ by over half.", "We haven't compared a gradient at W with measurement, so the known error doesn't cover it."], "caution": "Some of these results are doubtful; see the notes after them.", "structure": {"cell": {"a": 4.57, "b": 6.484, "c": 9.212}, "sites": [["Nb", "2a", 0, 0, 0], ["Nb", "2b", 0.5, 0, 0.2504], ["Nb", "4d", 0, 0.2497, 0.2501], ["Nb", "4e", 0.5, 0.2476, 0.4999], ["W", "2a", 0, 0, 0.4989], ["Ir", "2b", 0.5, 0, 0.7496]], "relaxed_in": "r²SCAN", "starting_structure": "a calculated one from the Alexandria database"}, "values": {"sites": {"Nb1": {"Vzz_1e21_V_per_m2": -3.67, "asymmetry": 0.49, "isotope": "93Nb", "quadrupole_coupling_size_MHz": 28.4, "highest_NQR_line_MHz": 4.64}, "Nb2": {"Vzz_1e21_V_per_m2": 7.55, "asymmetry": 0.24, "isotope": "93Nb", "quadrupole_coupling_size_MHz": 58.4, "highest_NQR_line_MHz": 9.69}, "Nb3": {"Vzz_1e21_V_per_m2": 2.71, "asymmetry": 0.69, "isotope": "93Nb", "quadrupole_coupling_size_MHz": 21.0, "highest_NQR_line_MHz": 3.36}, "Nb4": {"Vzz_1e21_V_per_m2": 1.49, "asymmetry": 0.96, "isotope": "93Nb", "quadrupole_coupling_size_MHz": 11.5, "highest_NQR_line_MHz": 1.77}, "W": {"Vzz_1e21_V_per_m2": -13.0, "asymmetry": 0.02}, "Ir": {"Vzz_1e21_V_per_m2": 4.01, "asymmetry": 0.68, "Vzz_axis": "along a", "isotope": "191Ir", "quadrupole_coupling_size_MHz": 79.1, "highest_NQR_line_MHz": 42.4}}}, "ground_state": {"method": "r²SCAN", "program": "dft", "energy_above_hull_meV_per_atom": 30, "magnetic_order": "none"}, "notes_on_the_results": {"notes": ["At Ir, a coarser mesh of k-points changes the gradient by 7%.", "By Löwdin's projections in the DFT code, Ir's d orbitals hold 7.80 electrons, and dxy + dx²−y² − (dxz + dyz)/2 − dz² is +0.01, with z along the axis of Vzz. These counts move charge from anions to cations, so they compare only between sites with like neighbours, and to about 0.03 electron. A positive imbalance makes Vzz more positive, but uneven p orbitals, which aren't counted, often outweigh it.", "The gradient at Ir is less sure than the known error says.", "At Nb1, Nb2, Nb3, Nb4 and W, a coarser mesh of k-points may change the gradient by up to a quarter, or by 0.04 × 10²¹ V/m² where it is small.", "Where the asymmetry is near 1, Vzz's sign and axis say little."]}, "run_times": {"this_property": ["r²SCAN single point with electric field gradients (8 atoms, 2,808 k-points): 3.4 min on 4 vCPUs (Intel Xeon).", "r²SCAN single point with electric field gradients on a coarser k-mesh as a check (8 atoms, 1,408 k-points): 2.5 min on 4 vCPUs (Intel Xeon).", "r²SCAN single point (8 atoms, 672 k-points): 40 s on 4 vCPUs (AMD EPYC).", "Together these used 26 vCPU-minutes."]}}